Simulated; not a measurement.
{"formula": "RbAgMgSe2", "space_group": "Cmme", "property": "refractive index and optical absorption", "method": {"name": "r²SCAN+rVV10 by independent particles, moved to HSE06's gap, without excitons, local fields, phonons or spin–orbit coupling", "program": "dft", "known_error": "In our tests on 54 crystals with direct gaps over 1.2 eV, it missed the refractive index measured below the gap by 3% on average, while Abbe numbers were about a quarter too high, and absorption near the edge was often only half the measured."}, "notes": ["The onsets share the error of HSE06's gap. In our tests on 80 compounds of Cu or Ag, HSE06 missed the measured gap by 0.35 eV on average, and was usually too narrow.", "The remaining notes are on the crystal's structure and ground state.", "r²SCAN+rVV10 puts Cu's and Ag's filled d levels too high, so such a compound's gap is typically 0.6 to 1.1 eV too narrow, and can close."], "values": {"refractive_index_at_long_wavelengths": 2.19, "electronic_permittivity": 4.81, "refractive_index_at_589_nm": 2.31, "refractive_index_at_589_nm_by_polarisation": {"along a": 2.31, "along b": 2.3, "along c": 2.33}, "birefringence_at_long_wavelengths": 0.03, "birefringence_at_589_nm": 0.034, "abbe_number": 13, "onset_of_direct_absorption_at_1_per_μm_eV": 3.24, "onset_above_band_gap_eV": 0.41, "onset_of_direct_absorption_at_10_per_μm_eV": 3.82, "direct_absorption_at_589_nm_per_μm": 0, "efficiency_of_an_ideal_solar_cell_0.5_μm_thick_by_direct_absorption_percent": 2.5}, "structure": {"cell": {"a": 6.257, "b": 14.265, "c": 6.259}, "sites": [["Rb", "4g", 0, 0.25, 0.2275], ["Ag", "4c", 0, 0, 0], ["Mg", "4b", 0.25, 0, 0.5], ["Se", "8m", 0, 0.1143, 0.7035]], "relaxed_in": "r²SCAN+rVV10", "starting_structure": "a calculated one from the Alexandria database"}, "ground_state": {"method": "r²SCAN+rVV10", "program": "dft", "energy_above_hull_meV_per_atom": 19, "magnetic_order": "none"}, "notes_on_the_results": {"notes": ["Every transition is moved up by 0.49 eV, which makes the least direct gap 2.84 eV, as in HSE06. That is also its band gap.", "The transition across r²SCAN+rVV10's least direct gap, at Γ, is forbidden or nearly so: its Kane energy 2|p|²/m is under 0.01 eV. The first transition at that point whose mean Kane energy is 1 eV or more lies 0.82 eV higher.", "Direct absorption that is under 1 per μm, but can still matter in a thick piece, begins at the least direct gap of 2.84 eV.", "Some polarisation reaches 1 per μm at 3.18 eV, and at 3.53 eV all of them do, a spread of 0.35 eV. By axis, it is first reached at 3.53 eV along a, 3.31 eV along b and 3.18 eV along c.", "Up to 10 eV, the mean ε₂, smoothed by 0.1 eV, has peaks of 7.7 at 5.1 eV and 7.7 at 5.8 eV.", "Sunlight (AM1.5G) offers 2.8 mA/cm² above the band gap of 2.84 eV, of which a film 500 nm thick on a mirror, with no reflection at its front, absorbs 1.1. With only the radiative loss of a perfect absorber with that gap, a film's efficiency would be 2.5%."]}, "run_times": {"this_property": ["HSE06 single point with band energies (10 atoms, 36 k-points, bands at 2 k-points): 34 s on 16 vCPUs (Intel Xeon).", "r²SCAN+rVV10 single point with independent-particle optics (10 atoms, 72 k-points, 121 bands, k·p interpolation between the k-points): 1.7 min on 4 vCPUs (Intel Xeon).", "r²SCAN+rVV10 single point with independent-particle optics (10 atoms, 72 k-points, 1 k-point for the optics, 19 empty bands): 65 s on 4 vCPUs (Intel Xeon).", "Together these used 20 vCPU-minutes."]}}